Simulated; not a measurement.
{"formula": "HfTiO4", "space_group": "Cmmm", "property": "lattice thermal conductivity", "of": {"temperature_K": 300}, "method": {"name": "harmonic phonons by finite displacements in r²SCAN", "program": "Our DFT code for the forces and phonopy 4.13 for the interpolation, with our own scripts for the force constants and sums", "known_error": "In our tests of r²SCAN, 11 of 136 crystals with a measured structure had an imaginary mode, and in 7 crystals whose lowest mode was at 20i to 73i cm⁻¹, VASP's lay within 9 cm⁻¹ of it."}, "notes": ["The values leave out spin–orbit coupling.", "The remaining notes are on the crystal's structure and ground state.", "The gap in r²SCAN is typically 20 to 30% too narrow, by our tests."], "caution": "Some of these results are doubtful; see the notes after them.", "values": {"conductivity_W_per_m_K": null}, "structure": {"cell": {"a": 6.633, "b": 6.692, "c": 3.101}, "sites": [["Hf", "2a", 0, 0, 0], ["Ti", "2c", 0.5, 0, 0.5], ["O", "4h", 0.205, 0, 0.5], ["O", "4i", 0, 0.3129, 0]], "relaxed_in": "r²SCAN", "starting_structure": "a calculated one from the Alexandria database"}, "ground_state": {"method": "r²SCAN", "program": "our DFT code", "energy_above_hull_meV_per_atom": 61, "magnetic_order": "none"}, "notes_on_the_results": {"notes": ["No conductivity was calculated, since the Boltzmann equation needs every phonon to be real.", "There are imaginary modes at 6 of the 8 wavevectors that were calculated. The lowest calculated mode is 173i cm⁻¹ at Γ. It has 72% of its kinetic energy on Ti and 25% on O, and moves the atoms mostly along c. Ti moves furthest. So the crystal would distort at 0 K, unless zero-point motion prevents it. Heat can make such a structure stable, which harmonic phonons can't show.", "The remaining notes are on the crystal's structure and ground state.", "Another structure of this formula, one from the Materials Project in space group P1, lies 32 meV per atom below the crystal."]}, "run_times": {"this_property": ["Our DFT code, r²SCAN single point, 32 runs: from 11 s (6 atoms, 256 k-points) to 46 s (12 atoms, 128 k-points) on 4 vCPUs (AMD EPYC), summing to 16 min.", "Our DFT code, r²SCAN single point, 12 runs (24 atoms, 64 k-points): 23 to 39 s each on 16 vCPUs (AMD EPYC), summing to 6.0 min.", "Our DFT code, r²SCAN DFPT permittivity and Born charges with their ground state (6 atoms, 192 k-points, further k-points of its own for the field's response): 28 s on 4 vCPUs (AMD EPYC).", "phonopy, phonon spectrum and thermal properties from given force constants (6 atoms): 2 s on 4 vCPUs (AMD EPYC).", "phonopy, phonon density of states from given force constants (6 atoms): 2 s on 4 vCPUs (AMD EPYC).", "Together these used 2.7 vCPU-hours."]}}